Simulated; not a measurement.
{"formula": "BaAsSe3", "space_group": "P2_1/c", "property": "point defect", "of": {"defect": "Cl on Se's site", "site": ["Se", "4e", 0.1269, 0.1938, 0.9536]}, "method": {"name": "HSE06 supercell at one k-point, with the atoms held where r²SCAN+rVV10 left them after a search in PBEsol, and corrected for its size", "program": "VASP 6.6.1, with our DFT code for the band gap and the permittivities, and pydefect 0.10.1 for the correction", "known_error": "Twenty donors' levels were 0.13 eV from measured ones on average, but the eight deeper than 0.1 eV were 0.3 off and the worst 1.2; it binds localised holes less deeply than our study in r²SCAN, by up to 2 eV in the widest gaps."}, "notes": ["Only the nearest neighbours are listed, so longer bonds may be left out.", "The remaining notes are on the crystal's structure and ground state.", "The gap in r²SCAN+rVV10 is typically 20 to 30% too narrow, by our tests."], "caution": "Some of these results are doubtful; see the notes after them.", "values": {"host_band_gap_eV": 2.42, "stable_charges": [1, -1], "further_charges_may_be_stable": true, "transition_levels": [{"charges": "+1/-1", "above_valence_band_eV": 1.17, "below_conduction_band_eV": 1.25}]}, "structure": {"cell": {"a": 7.187, "b": 8.158, "c": 12.392, "beta": 124.15}, "sites": [["Ba", "4e", 0.207, 0.1025, 0.2495], ["As", "4e", 0.1257, 0.614, 0.067], ["Se", "4e", 0.1269, 0.1938, 0.9536], ["Se", "4e", 0.2936, 0.7083, 0.965], ["Se", "4e", 0.3602, 0.5047, 0.2722]], "relaxed_in": "r²SCAN+rVV10", "starting_structure": "a calculated one from the Alexandria database"}, "ground_state": {"method": "r²SCAN+rVV10", "program": "our DFT code", "energy_above_hull_meV_per_atom": 11, "magnetic_order": "none"}, "notes_on_the_results": {"notes": ["Charges from +1 to −1 were calculated, in a supercell of 60 atoms whose images lie 10.9 Å apart. There, at one mean-value k-point, away from Γ, VASP relaxed twelve defect structures with PBEsol, and then, with r²SCAN+rVV10, the best at each charge that the defect held. A relaxation stops, often at its first step in the second functional, once it is predicted to gain under 4 meV more in the first or 8 meV in the second, and that gain is counted. One that runs out of steps may have up to 50 meV left. The size correction (after Kumagai and Oba) uses a static permittivity of 9.6 to 11.0 by axis. Of three sites it is on the one that is lowest at a charge of +1, by 0.06 and 0.14 eV in PBEsol. Its other charges were started only there, and on another site its levels may differ.", "VASP then ran HSE06 on four of the defect's structures and on the perfect cell, with the atoms held. Those are the states that were stable in r²SCAN or might become so, and the hybrid hasn't tested any other charge. The valence-band top is the perfect cell's highest level, moved by r²SCAN's step from its k-point to the true top, and the gap of 2.4 eV is HSE06's by our DFT code.", "As the Fermi level rises through the gap, the defect's charge goes from +1 to −1. (+1/−1) lies 1.17 eV above the valence-band top and 1.25 eV below the conduction-band bottom. It takes more than one electron at once, but there the charge 0 lies 0.07 eV higher, so near that a negative U isn't shown.", "Counting from the valence-band top, the study from r²SCAN+rVV10's energies, in the same gap, has (+1/0) at 1.04 eV; (0/−1) at 1.15 eV. That study's energy at a charge of 0 isn't plain r²SCAN's, whose self-interaction tends to spread a carrier. The trapped hole's energy is taken from its orbital, as calculated in the same structure without that carrier.", "At a charge of +1, it has 1 As at 2.39 Å, where Se had 1 As at 2.30 Å. At a charge of −1, it has 1 As at 3.05 Å, 3 Ba at 3.11 to 3.28 Å and 3 Se at 3.30 to 3.56 Å, where Se had 1 As at 2.30 Å and 1 Ba at 3.34 Å, and lies 0.6 Å off the site, and one Se atom has moved 0.8 Å away from the defect's site.", "With self-interaction taken out, the study in r²SCAN traps a hole 1.15 eV from the valence-band top, at a charge of 0. Methods can differ by half an eV or more on such a carrier, even on one structure.", "HSE06 often makes so wide a gap too narrow, by a few tenths of an eV or, in the widest, by over 2 eV, so levels may lie further from one edge or both than is given, and one just inside the true gap may be missed."]}, "run_times": {"this_property": ["Our DFT code, r²SCAN single point (20 atoms, 24 k-points): 21 s on 4 vCPUs (AMD EPYC).", "Our DFT code, r²SCAN single point (20 atoms, 72 k-points): 15 s on 16 vCPUs (AMD EPYC).", "Our DFT code, r²SCAN single point with band energies, 4 runs (20 atoms): from 12 s (36 k-points, bands at 4 k-points) to 21 s (24 k-points, bands at 36 k-points) on 16 vCPUs (AMD EPYC), summing to 71 s.", "Our DFT code, HSE06 single point with band energies (20 atoms, 24 k-points, bands at 5 k-points): 5.6 min on 32 vCPUs (AMD EPYC).", "Our DFT code, r²SCAN DFPT Γ-point phonons, permittivity and Born charges with their ground state (20 atoms, 24 k-points, further k-points of its own for the field's response): 2.4 min on 16 vCPUs (AMD EPYC).", "pydefect, finite-size charge corrections, 41 runs: 2 to 4 s each on 4 vCPUs (AMD EPYC), summing to 1.7 min.", "Its runs, timed or not, include those on the perfect crystal, and the semilocal search for the defect's structures."]}}